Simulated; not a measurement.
{"formula": "AlVMoO6", "space_group": "P4_2nm", "property": "altermagnetism and spin splitting", "method": {"name": "r²SCAN+U (U = 1 eV on V and 2.7 eV on Mo)", "program": "dft", "known_error": "Its classing of a given order agreed with a second analysis for all 137 antiferromagnets in our tests, and r²SCAN overstated the largest splitting by 40% in the one metal that we set against photoemission (Yang et al., arXiv:2405.12575)."}, "notes": ["In the calculated order, spins are opposed in all of the Mo–V pairs at 2.93 Å and in none at 3.52 Å. The real crystal's pattern can be another.", "A mean splitting is over a k-mesh with points where symmetry allows no splitting, which in our tests made it typically 5% too low, and can hide most of a small one.", "The remaining notes are on the crystal's structure and ground state.", "The gap in r²SCAN+U may be too narrow, but a U on Mo or W can also open a gap in a crystal that is really a metal.", "r²SCAN+U can choose the wrong magnetic order, or give one to a crystal that really has none.", "A U can give moments to a compound with one d electron that really has none, as it does the metal SrVO₃, and VO₂, whose ions really pair."], "structure": {"cell": {"a": 4.471, "c": 8.946}, "sites": [["Al", "2a", 0, 0, 0], ["V", "2a", 0, 0, 0.3374], ["Mo", "2a", 0, 0, 0.6648], ["O", "4c", 0.1976, 0.1976, 0.1626], ["O", "4c", 0.2016, 0.2016, 0.8382], ["O", "4c", 0.2036, 0.2036, 0.4971]], "relaxed_in": "r²SCAN+U (U = 1 eV on V and 2.7 eV on Mo)", "starting_structure": "a calculated one from the Alexandria database"}, "values": {"is_altermagnet": true, "largest_spin_moment_within_a_sphere_μB": 0.82, "wave_type": "d", "mean_splitting_in_the_top_1_eV_of_filled_states_eV": 0.035, "mean_splitting_in_the_bottom_1_eV_of_empty_states_eV": 0.044, "largest_splitting_in_those_filled_states_eV": 0.153, "is_clearly_below_other_sorts_of_order": true, "best_other_order_less_best_altermagnet_meV_per_magnetic_atom": 2.4}, "ground_state": {"method": "r²SCAN+U", "program": "dft", "energy_above_hull_meV_per_atom": 21, "magnetic_order": "antiferromagnetic"}, "notes_on_the_results": {"notes": ["It is an altermagnet, of d-wave type. No translation or inversion takes one spin's atoms to the other's, but a fourfold screw rotation does. So the two spins' bands are split, with a sign that changes across two surfaces through Γ. Of the orders that were searched, the best that isn't an altermagnet lies 2.4 meV per V or Mo atom higher. That compares the best order of each sort on the structure and k-points of the search's rougher runs, and so leaves out what each gains by relaxing. An order that alternates from cell to cell is no altermagnet. For each of the 5 distinct ways to double the cell, the one that is most like this order was also run, with no atom moved from this order's own relaxed structure. The lowest of those, which alternates across the (111) planes, lies 2.4 meV per V or Mo atom higher. The energy that is given for the best other order counts the lowest of the doubled cells too.", "The splittings leave out spin–orbit coupling, and are between each band and the same band of the other spin at its k-point. The largest splitting found in the top 1 eV of the filled states is 0.15 eV, between −0.54 and −0.38 eV from the valence top, at a point near k = (0.29, 0.29, 0). Bands are paired in order of energy, which understates a splitting where they cross. Here k is in the reciprocal axes of the conventional cell."]}, "run_times": {"this_property": ["r²SCAN+U single point (18 atoms, 128 k-points, spin-polarised): 39 s on 4 vCPUs (AMD EPYC).", "r²SCAN+U single point, 5 runs (36 atoms, 64 k-points, spin-polarised): 12 to 25 s each on 16 vCPUs (AMD EPYC), summing to 1.8 min.", "Together these used 31 vCPU-minutes."]}}